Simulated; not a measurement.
{"material": "amorphous SiO₂/largely crystalline HfO₂ with an oxide layer of 50% Be and 50% V", "family": "dipole layers between amorphous silica and largely crystalline hafnia", "design": {"dopant": "V", "codopant": "Be", "share": 50}, "added_cations_1e14_per_cm2": {"Be": 3.63, "V": 3.63}, "method": "Learned potentials made this structure. NEP89 quenched the two films, and PET-MAD relaxed them, and then, with every mass set to 25 u, melted the middle of the stack at 5000 K, held it at 3200 K for 4.5 ps, cooled it to 1400 K in 9 ps and then to 100 K, and relaxed it. r²SCAN at 500 eV (PAW, Γ point, dipole correction) then relaxed it for up to 12 steps, towards 0.12 eV/Å. Atoms tagged 0 stayed where the potentials put them, and those tagged 2 moved as one body. The undoped stacks' and crystalline oxides' values were calculated beforehand in the DFT code, with the same PAW files. A threshold shift is the vacuum step of a blank, which is the same stack with a layer of HfO₂, less this stack's.", "check_against_measurements": "This method missed its check: for six elements, differences between mean shifts were 0.32 V off, where 0.25 was allowed and predicting no change gives 0.44. That supports a large change's direction, and not its size. The other quantities are unchecked. No measured shift was compared for Be. No measured shift was compared for V.", "limits": "There is no silicon channel, gate metal or fixed charge, and the layer was put at the interface by hand. The potentials have no explicit long-range electrostatics. PET-MAD's energies favour large dipoles more than r²SCAN's do, so it probably exaggerates differences between layers. The slab's free faces can set its gap. The melt's height is fixed by an assumed volume for each oxide, which the added thickness mostly repeats.", "note": "This is one small glass. Its step scatters from glass to glass by 0.6 to 1.2 V, depending on the layer, so only the mean of many is a prediction. A state's shares are as the DFT code divides it among the atoms, and another division would give other shares.", "zero_of_the_shifts": "The blank only adds HfO₂ to HfO₂, which should shift nothing, yet its vacuum step lies 0.26 ± 0.05 V from that of the stack with no layer, for an unknown cause. So the zero of these shifts is unsure by about that much, and those from the blank were mostly more negative than the measured ones.", "threshold_shift_of_all_cells_V": {"mean": 0.004, "standard_error": 0.084, "cells": 123, "mean_from_the_stack_with_no_layer": 0.261}, "r2SCAN": {"vacuum_step_hafnia_less_silica_eV": -2.449, "slab_gap_eV": 1.532, "highest_filled_state_shares": {"O": 0.96, "Si": 0.02, "Hf": 0.01, "Be": 0.0, "V": 0.0}, "lowest_empty_state_shares": {"O": 0.24, "Si": 0.0, "Hf": 0.03, "Be": 0.0, "V": 0.73}, "threshold_shift_V": 0.45, "largest_force_left_eV_per_angstrom": 0.071, "dopants": {"Be": {"effective_coordination_number": 3.37, "oxygen_bond_angstrom": 1.604, "share_of_its_oxygens_on_Si": 0.0, "share_of_its_oxygens_on_Hf": 0.85}, "V": {"effective_coordination_number": 3.8, "oxygen_bond_angstrom": 1.729, "share_of_its_oxygens_on_Si": 0.06, "share_of_its_oxygens_on_Hf": 0.88}}, "Si_O_Si_bridges": 45, "oxygens_on_one_Si": 6, "O_O_bonds": 0}, "HSE06_on_that_structure": {"vacuum_step_hafnia_less_silica_eV": -2.631, "slab_gap_eV": 2.758}, "structure_from_the_learned_potentials": {"cell_angstrom": [10.5, 10.5, 29.0], "elements": "O O O O Si O O Si O O O Si O O Si O O Si O O O O O O O O O O Si O Si O Si O O Si O Si O O O O Si O Si O O Si O O Si Si Si O O Si O O O O O Si Si O Si Si O Si Si Si O O O O O O O O O O O Hf Hf O Hf Hf O O O O O O O O O O O O O Hf O Hf O Hf O O O Hf O O O O Hf O O O O O Hf O Hf O Hf Hf Hf Hf Hf Hf Hf Hf O O O Hf Hf O O Hf O O O Hf O Hf O Be O O O Be O O O O V O O O Be V O V V O O Be", "tags": "1011110101001111001100110100100110001000100101010101011100000001010010011121111122212121112221212222221212111222111122121121111121221222222211121111111111111111111111", "positions_angstrom": [[1.376, 2.001, 9.976], [8.316, 8.392, 5.576], [5.388, 3.812, 11.62], [10.377, 2.692, 12.406], [2.68, 2.342, 10.901], [8.008, 3.776, 12.155], [6.318, 6.711, 5.398], [6.522, 3.431, 12.672], [1.421, 1.264, 5.652], [6.168, 0.634, 10.442], [6.534, 1.057, 6.077], [5.37, 5.598, 6.09], [3.791, 9.92, 10.212], [4.396, 5.315, 9.826], [8.847, 7.581, 10.956], [6.385, 4.428, 13.99], [9.181, 1.003, 5.718], [1.27, 0.757, 8.949], [6.804, 9.718, 12.53], [8.449, 1.292, 11.364], [0.269, 9.429, 5.853], [5.67, 9.144, 5.885], [7.649, 7.295, 12.007], [3.373, 7.508, 9.225], [2.613, 5.385, 7.693], [3.942, 5.635, 12.656], [7.86, 4.992, 8.254], [8.038, 2.604, 7.435], [4.104, 4.744, 11.31], [3.978, 0.631, 5.853], [2.709, 4.539, 6.309], [9.183, 6.232, 10.128], [3.668, 8.367, 10.592], [3.137, 3.019, 6.606], [5.168, 0.045, 8.15], [8.206, 8.943, 8.477], [0.986, 9.966, 9.923], [0.126, 0.5, 6.235], [1.202, 4.577, 5.716], [2.591, 0.856, 8.022], [2.592, 1.734, 12.395], [9.595, 8.329, 7.898], [6.825, 8.054, 6.159], [2.72, 3.941, 11.109], [2.78, 1.459, 6.521], [3.996, 1.926, 10.009], [8.992, 4.563, 5.914], [6.3, 8.135, 12.434], [10.44, 6.802, 5.924], [3.847, 6.95, 20.054], [10.389, 5.257, 6.397], [0.955, 9.236, 11.418], [3.793, 6.082, 8.533], [10.229, 8.168, 11.529], [9.401, 3.59, 10.01], [6.983, 0.681, 11.83], [3.939, 5.173, 5.421], [8.042, 10.459, 7.911], [7.034, 8.044, 7.788], [0.086, 0.824, 7.848], [4.993, 6.322, 7.49], [9.786, 8.22, 6.283], [7.77, 4.099, 6.904], [8.204, 8.792, 10.051], [9.235, 4.966, 9.124], [4.775, 0.544, 9.651], [6.305, 4.276, 6.246], [5.329, 0.082, 6.527], [9.1, 2.813, 11.42], [7.97, 1.132, 6.8], [10.423, 5.112, 8.031], [5.08, 7.99, 11.324], [3.502, 7.919, 15.114], [4.35, 4.013, 15.762], [5.758, 7.096, 23.548], [9.649, 7.201, 20.0], [6.798, 4.28, 16.652], [4.142, 3.704, 19.952], [1.708, 10.198, 19.371], [6.433, 1.817, 12.898], [8.52, 1.845, 21.786], [1.8, 8.842, 23.174], [4.386, 0.093, 22.075], [2.904, 8.026, 17.722], [9.634, 3.595, 22.075], [7.215, 6.319, 17.632], [5.798, 5.34, 21.592], [7.976, 6.229, 15.558], [5.319, 6.865, 16.581], [6.94, 7.248, 19.626], [8.2, 7.091, 23.6], [2.948, 0.093, 23.599], [3.271, 5.343, 21.787], [9.113, 2.024, 17.654], [0.507, 7.095, 23.546], [1.502, 6.535, 19.17], [5.758, 3.592, 23.55], [0.55, 8.841, 21.589], [2.948, 3.592, 23.602], [1.8, 5.342, 23.174], [8.199, 0.092, 23.598], [7.052, 8.842, 23.176], [9.425, 3.488, 20.01], [1.8, 1.84, 23.174], [1.07, 1.705, 18.163], [0.548, 5.343, 21.588], [7.125, 10.436, 19.407], [8.32, 8.733, 19.455], [8.722, 5.317, 18.239], [3.271, 1.844, 21.786], [8.522, 8.842, 21.785], [8.52, 5.344, 21.784], [4.511, 6.008, 14.485], [8.256, 8.067, 17.597], [0.636, 4.676, 17.429], [4.21, 0.219, 19.845], [8.199, 3.594, 23.602], [5.798, 1.835, 21.592], [0.951, 1.544, 13.52], [0.548, 1.834, 21.59], [0.167, 2.832, 16.61], [3.946, 1.971, 17.939], [7.051, 1.841, 23.176], [2.334, 8.312, 19.708], [1.678, 6.344, 16.876], [10.286, 5.262, 19.34], [8.302, 1.863, 19.395], [5.053, 3.751, 17.694], [4.385, 3.594, 22.078], [2.633, 1.62, 19.425], [2.948, 7.092, 23.6], [5.799, 8.84, 21.592], [1.713, 3.987, 19.754], [9.636, 0.094, 22.073], [7.051, 5.342, 23.176], [3.271, 8.843, 21.785], [0.508, 3.595, 23.544], [4.386, 7.095, 22.075], [5.758, 0.094, 23.548], [0.507, 0.093, 23.546], [9.58, 0.208, 19.924], [5.579, 0.556, 18.306], [5.916, 5.198, 18.824], [9.636, 7.093, 22.073], [9.92, 9.915, 17.608], [0.287, 0.25, 18.718], [2.52, 5.513, 15.233], [0.244, 7.484, 16.54], [10.11, 1.26, 15.28], [2.822, 3.945, 15.376], [7.295, 0.472, 16.684], [8.948, 9.318, 15.418], [5.753, 7.434, 13.78], [0.754, 10.277, 12.645], [8.915, 0.223, 16.273], [9.193, 3.806, 15.36], [3.362, 5.11, 17.975], [4.888, 9.748, 16.89], [9.579, 8.463, 16.702], [3.023, 5.064, 19.645], [2.336, 8.347, 11.53], [4.24, 8.219, 16.567], [7.735, 4.628, 15.265], [6.441, 2.376, 18.604], [1.72, 2.834, 15.198], [6.212, 5.95, 20.103]]}, "structure_after_r2SCAN": {"cell_angstrom": [10.5, 10.5, 29.0], "elements": "O O O O Si O O Si O O O Si O O Si O O Si O O O O O O O O O O Si O Si O Si O O Si O Si O O O O Si O Si O O Si O O Si Si Si O O Si O O O O O Si Si O Si Si O Si Si Si O O O O O O O O O O O Hf Hf O Hf Hf O O O O O O O O O O O O O Hf O Hf O Hf O O O Hf O O O O Hf O O O O O Hf O Hf O Hf Hf Hf Hf Hf Hf Hf Hf O O O Hf Hf O O Hf O O O Hf O Hf O Be O O O Be O O O O V O O O Be V O V V O O Be", "tags": "1011110101001111001100110100100110001000100101010101011100000001010010011121111122212121112221212222221212111222111122121121111121221222222211121111111111111111111111", "positions_angstrom": [[1.384, 2.009, 9.959], [8.316, 8.392, 5.576], [5.435, 3.717, 11.471], [10.47, 2.699, 12.289], [2.734, 2.356, 10.803], [8.076, 3.76, 12.126], [6.318, 6.711, 5.398], [6.556, 3.42, 12.55], [1.421, 1.264, 5.652], [6.187, 0.664, 10.436], [6.534, 1.057, 6.077], [5.37, 5.598, 6.09], [3.818, 9.942, 10.228], [4.495, 5.25, 9.71], [8.879, 7.58, 10.946], [6.388, 4.528, 13.766], [9.181, 1.003, 5.718], [1.27, 0.757, 8.949], [6.859, 9.742, 12.512], [8.494, 1.287, 11.334], [0.269, 9.429, 5.853], [5.67, 9.144, 5.885], [7.698, 7.307, 12.023], [3.394, 7.485, 9.26], [2.613, 5.385, 7.693], [4.077, 5.676, 12.436], [7.86, 4.992, 8.254], [8.038, 2.604, 7.435], [4.183, 4.694, 11.168], [3.978, 0.631, 5.853], [2.709, 4.539, 6.309], [9.182, 6.212, 10.146], [3.723, 8.379, 10.588], [3.137, 3.019, 6.606], [5.168, 0.045, 8.15], [8.206, 8.943, 8.477], [1.027, 9.951, 9.907], [0.126, 0.5, 6.235], [1.202, 4.577, 5.716], [2.591, 0.856, 8.022], [2.731, 1.726, 12.286], [9.595, 8.329, 7.898], [6.825, 8.054, 6.159], [2.764, 3.951, 11.025], [2.78, 1.459, 6.521], [4.028, 1.955, 9.894], [8.992, 4.563, 5.914], [6.353, 8.171, 12.394], [10.44, 6.802, 5.924], [3.984, 7.027, 19.644], [10.389, 5.257, 6.397], [1.011, 9.198, 11.381], [3.793, 6.082, 8.533], [10.278, 8.146, 11.494], [9.412, 3.566, 9.954], [7.027, 0.691, 11.802], [3.939, 5.173, 5.421], [8.042, 10.459, 7.911], [7.034, 8.044, 7.788], [0.086, 0.824, 7.848], [4.993, 6.322, 7.49], [9.786, 8.22, 6.283], [7.77, 4.099, 6.904], [8.22, 8.788, 10.054], [9.235, 4.966, 9.124], [4.8, 0.554, 9.634], [6.305, 4.276, 6.246], [5.329, 0.082, 6.527], [9.158, 2.798, 11.36], [7.97, 1.132, 6.8], [10.423, 5.112, 8.031], [5.166, 8.025, 11.26], [3.42, 7.813, 14.896], [4.456, 4.016, 15.454], [5.927, 7.185, 23.13], [9.833, 7.311, 19.578], [6.945, 4.372, 16.3], [4.282, 3.769, 19.53], [1.834, 10.288, 18.987], [6.486, 1.828, 12.878], [8.689, 1.933, 21.367], [1.969, 8.93, 22.756], [4.556, 0.181, 21.657], [3.065, 8.168, 17.398], [9.803, 3.683, 21.656], [7.356, 6.397, 17.261], [5.967, 5.428, 21.174], [8.1, 6.323, 15.181], [5.407, 6.929, 16.334], [7.129, 7.333, 19.238], [8.368, 7.179, 23.182], [3.117, 0.181, 23.18], [3.44, 5.432, 21.368], [9.215, 2.052, 17.304], [0.676, 7.183, 23.128], [1.672, 6.63, 18.767], [5.927, 3.681, 23.131], [0.719, 8.929, 21.171], [3.117, 3.681, 23.184], [1.968, 5.431, 22.756], [8.368, 0.18, 23.18], [7.221, 8.93, 22.757], [9.567, 3.584, 19.598], [1.969, 1.929, 22.756], [1.183, 1.789, 17.819], [0.717, 5.432, 21.17], [7.261, 10.501, 18.983], [8.52, 8.841, 19.005], [8.889, 5.418, 17.832], [3.44, 1.932, 21.367], [8.691, 8.93, 21.367], [8.688, 5.432, 21.366], [4.577, 5.948, 14.27], [8.37, 8.145, 17.167], [0.802, 4.79, 17.047], [4.349, 0.273, 19.433], [8.368, 3.682, 23.184], [5.967, 1.923, 21.174], [1.071, 1.54, 13.354], [0.717, 1.922, 21.172], [0.262, 2.949, 16.306], [4.089, 2.027, 17.54], [7.22, 1.929, 22.758], [2.468, 8.422, 19.338], [1.854, 6.488, 16.456], [10.46, 5.357, 18.924], [8.415, 1.944, 19.04], [5.215, 3.811, 17.362], [4.554, 3.682, 21.66], [2.788, 1.696, 19.022], [3.117, 7.18, 23.181], [5.968, 8.929, 21.174], [1.874, 4.113, 19.34], [9.806, 0.182, 21.655], [7.22, 5.431, 22.758], [3.44, 8.931, 21.367], [0.677, 3.683, 23.126], [4.555, 7.183, 21.657], [5.927, 0.182, 23.13], [0.676, 0.181, 23.128], [9.724, 0.299, 19.54], [5.725, 0.615, 17.861], [6.083, 5.26, 18.476], [9.805, 7.182, 21.655], [10.003, 9.965, 17.276], [0.422, 0.35, 18.339], [2.587, 5.437, 14.891], [0.378, 7.578, 16.156], [10.174, 1.341, 15.006], [2.926, 3.917, 15.1], [7.357, 0.577, 16.275], [9.071, 9.421, 15.049], [5.762, 7.52, 13.743], [0.836, 10.249, 12.6], [8.999, 0.308, 15.939], [9.326, 3.899, 15.021], [3.53, 5.23, 17.57], [4.992, 9.83, 16.434], [9.694, 8.53, 16.294], [3.198, 5.189, 19.228], [2.395, 8.329, 11.531], [4.355, 8.282, 16.2], [7.87, 4.724, 14.903], [6.576, 2.433, 18.223], [1.836, 2.807, 14.981], [6.423, 6.036, 19.717]]}, "run_times": ["melt and quench of 2 cells with the learned potential PET-MAD, 64 runs (166 atoms): 1,975 to 5,824 s each on 4 vCPUs (AMD EPYC, Intel Xeon).", "r²SCAN relaxation, 127 runs (166 atoms): 112 to 1,187 s each on 16 vCPUs (AMD EPYC, Intel Xeon).", "HSE06 single point, 4 runs (166 atoms): 580 to 856 s each on 16 vCPUs (AMD EPYC, Intel Xeon)."]}